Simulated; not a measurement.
{"formula": "MnNi4Si", "space_group": "C2/m", "property": "plasma frequency and Fermi velocity", "method": {"name": "r²SCAN", "program": "The DFT code and BoltzTraP2 26.3.1", "known_error": "In our tests on 28 metals, its plasma frequencies missed the measured ones by 13% in the median and were mostly too high, most of all in the magnets Fe and FeSn, at 1.7 and 2.6 times the measured."}, "notes": ["BoltzTraP2 interpolated the bands from 3052 irreducible k-points. The sums over the Fermi surface are at 300 K, without spin–orbit coupling. The plasma frequency is Drude's, unscreened. All electrons are taken to have one mean free path λ, which isn't calculated. Correlations that make electrons heavier are left out.", "These are the figures of the magnetic order that is given, and can change much with that order.", "The remaining notes are on the crystal's structure and ground state.", "r²SCAN can give a metal moments that are too large, or that the real one lacks, and can choose the wrong order."], "values": {"plasma_frequency_eV": 3.12, "rms_fermi_velocity_1e5_m_per_s": 2.94, "resistivity_times_mean_free_path_1e-16_ohm_m2": 16.3, "lowest_plasma_frequency_eV": 2.32, "highest_plasma_frequency_eV": 3.55, "resistivity_times_mean_free_path_along_best_axis_1e-16_ohm_m2": 12.7, "resistivity_times_mean_free_path_along_worst_axis_1e-16_ohm_m2": 26.1}, "structure": {"cell": {"a": 7.931, "b": 3.393, "c": 5.121, "beta": 107.97}, "sites": [["Mn", "2a", 0, 0, 0], ["Ni", "4i", 0.3361, 0, 0.6602], ["Ni", "4i", 0.3358, 0, 0.173], ["Si", "2c", 0, 0, 0.5]], "relaxed_in": "r²SCAN", "starting_structure": "a calculated one from the Alexandria database"}, "ground_state": {"method": "r²SCAN", "program": "dft", "energy_above_hull_meV_per_atom": 82, "magnetic_order": "antiferromagnetic"}, "notes_on_the_results": {"notes": ["The plasma frequency is 3.55 eV normal to the ab plane, 3.36 along b and 2.32 along a, with a root mean square of 3.12. On their own k-mesh, these sums have 0.47 states per eV and atom at the Fermi level.", "The resistivity times λ is 12.7 × 10⁻¹⁶ Ω m² at 2° from the normal to the ab plane, 14.8 along b and 26.1 at 2° from a, with a harmonic mean of 16.3."]}, "run_times": {"this_property": ["r²SCAN single point with band energies, 15 runs (12 atoms, 640 k-points, spin-polarised): from 23 s (bands at 154 k-points) to 42 s (bands at 320 k-points) on 16 vCPUs (AMD EPYC), summing to 9.1 min.", "BoltzTraP2, band interpolation and Boltzmann transport, 4 runs (12 atoms, 18 bands): from 5 s (154 irreducible k-points) to 56 s (3,052 irreducible k-points) on 4 vCPUs (AMD EPYC), summing to 76 s.", "Together these used 2.5 vCPU-hours."]}}